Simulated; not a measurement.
{"formula": "Cu2HfBr6", "space_group": "R-3", "property": "band gap", "method": {"name": "HSE06, without phonons or spin–orbit coupling, but for the values that name the coupling", "program": "dft", "known_error": "In our tests on nine compounds of Cu with an early transition metal, HSE06 was usually too wide, by 0.3 eV on average, and in two such oxides of Ag it was within 0.25."}, "notes": ["HSE06's band edges were sought on its k-mesh, at points where the ground state's bands lie at or near their edges, and where its own levels pointed to a narrower gap. So a place that symmetry doesn't fix is usually taken from those bands, and is only rough.", "The change that spin–orbit coupling makes to the gap is from HSE06 made self-consistent with it.", "Coordinates of k are in the reciprocal axes of the conventional cell.", "The remaining notes are on the crystal's structure and ground state.", "r²SCAN binds monovalent Cu in halides too weakly against divalent Cu and the metal, by 0.3 to 0.5 eV for each Cu atom in our tests against measurement. So it makes the real CuCl, CuBr and CuI unstable, and halides with less Cu too stable."], "caution": "The crystal's structure or ground state is in some doubt; see the notes after the results.", "values": {"band_gap_eV": 2.89, "gap_type": "indirect", "valence_top_at": "zone-boundary point k = (0, 0, 1.5)", "conduction_bottom_at": "zone-boundary point k = (0, 0.5, 1)", "least_direct_gap_eV": 3.24, "least_direct_gap_at": "near k = (0.54, −0.46, 0.98)", "band_gap_with_spin_orbit_eV": 2.81, "least_direct_gap_with_spin_orbit_eV": 3.22}, "structure": {"cell": {"a": 6.673, "c": 18.418}, "sites": [["Cu", "6c", 0, 0, 0.4238], ["Hf", "3a", 0, 0, 0], ["Br", "18f", 0.0166, 0.3273, 0.9174]], "relaxed_in": "r²SCAN+rVV10", "starting_structure": "a calculated one, made by putting other elements into a structure from the Materials Project or the Crystallography Open Database and relaxing it with the learned potential PET-OMat"}, "ground_state": {"method": "r²SCAN+rVV10", "program": "dft", "energy_above_hull_meV_per_atom": 33, "band_gap_eV": 1.75, "band_gap_with_spin_orbit_eV": 1.72, "magnetic_order": "none"}, "notes_on_the_results": {"notes": ["The remaining notes are on the crystal's structure and ground state.", "The crystal's relaxation moved far from the starting structure.", "The crystal's strongest bonds, judged by their lengths, formed layers before its relaxation, and now form a three-dimensional network."]}, "run_times": {"this_property": ["HSE06 single point with band energies, 2 runs (9 atoms): 11 s (16 k-points, bands at 2 k-points) and 13 s (50 k-points, bands at 4 k-points) on 16 vCPUs (AMD EPYC).", "HSE06+SOC single point with band energies (9 atoms, 16 k-points, bands at 2 k-points): 40 s on 16 vCPUs (AMD EPYC).", "Together these used 17 vCPU-minutes."]}}